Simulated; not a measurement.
{"formula": "SrMgNiGe2", "space_group": "I-4m2", "property": "Bader charges", "method": {"name": "r²SCAN, with Bader's analysis of the density", "program": "our DFT code", "known_error": "In our tests on over 100 crystals, our DFT code's and VASP's mean charges of an element differed by 0.01 e in the median, and by about 0.3 e at most, in perchlorates, where our DFT code's match a calculation with all the electrons."}, "notes": ["A Bader charge is not an oxidation state: in a salt it's usually smaller, and in an alloy it also counts how the atoms share the space.", "Our own script averages the atoms' charges, and gives any maximum of the density on a bond between two like atoms of a non-metal or metalloid to those atoms.", "Electrons between the atoms, as in an electride, count as an atom's unless the density has a maximum there."], "structure": {"cell": {"a": 4.262, "c": 10.918}, "sites": [["Sr", "2a", 0, 0, 0], ["Mg", "2c", 0, 0.5, 0.25], ["Ni", "2d", 0, 0.5, 0.75], ["Ge", "4e", 0, 0, 0.3819]], "relaxed_in": "r²SCAN", "starting_structure": "a calculated one from the Open Quantum Materials Database"}, "values": {"mean_charges_e": {"Sr": 1.35, "Mg": 1.55, "Ni": -0.41, "Ge": -1.25}, "mean_basin_volumes_Å3": {"Sr": 18.5, "Mg": 6.1, "Ni": 18.6, "Ge": 27.9}}, "ground_state": {"method": "r²SCAN", "program": "our DFT code", "energy_above_hull_meV_per_atom": 89, "magnetic_order": "none"}, "run_times": {"this_property": ["Our DFT code, r²SCAN single point with Bader charges (5 atoms, 864 k-points): 18 s on 4 vCPUs (AMD EPYC)."]}}